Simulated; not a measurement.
{"formula": "Ca2TiSnSi2O10", "space_group": "P-1", "property": "point defect", "of": {"defect": "La on Ca's site"}, "method": {"name": "r²SCAN supercell at one k-point, searched from several starting structures in PBEsol, relaxed in VASP, given its energies by single points in our DFT code, corrected for its size, and set against HSE06's band edges", "program": "VASP 6.6.1 for the supercells' structures, with our DFT code for their energies, our DFT code for the band edges and the permittivity, and pydefect 0.10.1 for the correction", "known_error": "Twenty donors' levels were 0.15 eV from measured ones on average, but the seven deeper than 0.1 eV were 0.4 off and the worst 1.4; formation energies were 0.5 eV off for Schottky and Frenkel pairs, nearly all in halides, and a like calculation of neutral oxygen vacancies was 0.8 eV off. All those tests but the oxygen vacancies' had VASP's energies for the supercells, and not our DFT code's. The cells weren't relaxed again in our DFT code, which would usually change the energies only slightly. A capture's relaxation and emission peak are more sensitive to that."}, "notes": ["Charges from +1 to −1 were calculated, in a supercell of 80 atoms whose images lie 10.1 Å apart. There, at one mean-value k-point, away from Γ, VASP relaxed ten defect structures with PBEsol, and then, with r²SCAN, the best at each charge that the defect held. A relaxation stops, often at its first step in the second functional, once it is predicted to gain under 4 meV more in the first or 8 meV in the second, and that gain is counted. One that runs out of steps may have up to 50 meV left. The size correction (after Kumagai and Oba) uses a static permittivity of 11 to 21 by axis.", "Only the nearest neighbours are listed, so longer bonds may be left out. In such a compound of Ti, HSE06's gap may be too wide as well as too narrow, and the levels' depths err with it. The edges' error also passes into the formation energies of charged states, and of those with a shallow or localised carrier.", "The remaining notes are on the crystal's structure and ground state.", "In a wide-gap oxide of Ti, V, Nb, Ta, Mo or W, the gap in r²SCAN is typically 0 to 15% below the measured edge of absorption, by our tests."], "caution": "Some of these results are doubtful; see the notes after them.", "structure": {"cell": {"a": 5.462, "b": 5.534, "c": 7.132, "alpha": 104.47, "beta": 103.35, "gamma": 106.02}, "sites": [["Ca", "2i", 0.3334, 0.6666, 0.2245], ["Ti", "1a", 0, 0, 0], ["Sn", "1b", 0, 0, 0.5], ["Si", "2i", 0.3211, 0.6837, 0.7513], ["O", "2i", 0.0799, 0.9243, 0.2405], ["O", "2i", 0.1001, 0.6843, 0.8735], ["O", "2i", 0.2682, 0.3871, 0.5994], ["O", "2i", 0.3222, 0.8879, 0.6206], ["O", "2i", 0.386, 0.2418, 0.0783]], "relaxed_in": "r²SCAN", "starting_structure": "a calculated one from the Materials Project"}, "values": {"host_band_gap_eV": 5.05, "stable_charges": [1, 0], "further_charges_may_be_stable": true, "transition_levels": [{"charges": "+1/0", "above_valence_band_eV": 3.81, "below_conduction_band_eV": 1.24, "kind": "electron localised at the defect"}], "formation_energy_with_fermi_level_at_valence_band_top_eV": {"+1": -3.09, "0": 0.72}, "formation_energy_with_fermi_level_in_mid_gap_eV": -0.57, "growth_for_these_energies": {"favours_the_defect": "most", "chemical_potentials_from_elements_at_0_K_eV": {"La": -5.93, "Ca": -4.54}, "in_equilibrium_with": ["elemental Sn", "solid CaSnSiO₅ from the Materials Project", "solid SnO₂ from the Materials Project", "solid La₂Si₂O₇ from the Materials Project"]}, "unpaired_electrons": {"+1": 0, "0": 1}, "capture_of_a_carrier": {"charge_before": 0, "captures": "hole", "zero_phonon_line_eV": 3.81, "relaxation_energy_eV": 1.04, "mean_phonon_energy_meV": 81, "huang_rhys_factor": 12.9, "classical_barrier_to_nonradiative_capture_eV": 1.84, "emission_peak_if_radiative_eV": 2.77, "emission_width_at_300_K_eV": 0.71}}, "ground_state": {"method": "r²SCAN", "program": "our DFT code", "energy_above_hull_meV_per_atom": 1, "magnetic_order": "none"}, "notes_on_the_results": {"notes": ["Aligned by the mean electrostatic potential, HSE06's valence-band top lies 0.78 eV below r²SCAN's, and its conduction-band bottom 0.61 eV above r²SCAN's, whose gap is 3.66 eV with the supercell's settings. These values leave out spin–orbit coupling, which hardly changes the ground state's gap. Unless it is said below, a deep level stays put while those edges move, so its depth changes by that edge's shift.", "The formation energies and levels are from single points in our DFT code with r²SCAN, at the same k-point, on the structures that VASP relaxed: the perfect cell's and the defect's at a charge of +1, and also as the trapped electron distorts it. The elements' energies are our DFT code's too, as the chemical potentials are. The structures, the spins, the orbitals that decide which states count and the relaxation that follows a capture are VASP's. So are r²SCAN's own gap and band edges above, and the energy by which the perfect crystal traps a carrier, which therefore compares only roughly with the energies here.", "At the level (+1/0) the electron is localised on a single Ti (one with 6 O neighbours). Its energy is taken from the orbital that it fills, in the distorted cell with that orbital empty, since r²SCAN would spread it out, and moves with the conduction-band bottom from r²SCAN to HSE06. It isn't known whether the defect can turn negative, since no starting structure put a second electron into the first one's distortion.", "At a charge of +1, it has 7 O at 2.30 to 2.77 Å, where Ca had 7 O at 2.25 to 2.81 Å. At a charge of 0 the defect has the localised electron. 89% of its orbital is on one Ti. The Ti's 6 bonds to O, of 1.85 to 2.09 Å, lengthen by between 0.02 and 0.14 Å.", "These energies put the crystal 1 meV per atom above its competing phases of other formulas, which is within the functional's error, so it is taken as level with them, which narrows the chemical potentials' range or fixes them.", "At a charge of 0 the defect can capture a hole from the valence-band top, which frees 3.81 eV. The atoms then move, by 2.7 amu^½ Å in mass-weighted distance, and give 1.04 eV to phonons, so the emission peaks at 2.77 eV. Of that relaxation, 0.40 eV is the correction for the cell's size, mostly for the ions' polarisation beyond it. The motion and its forces are only those within the cell. By the forces that set off that motion, the phonons' mean energy is 81 meV, and so the Huang–Rhys factor is 13. That makes the band 0.68 eV wide at half its height in the cold, and 0.71 eV at 300 K. The two states' parabolas cross 1.8 eV up, which is the classical barrier to capture without light. Any error in HSE06's gap passes into these energies. Stiff modes rule the phonons' mean energy, so the Huang–Rhys factor is a lower bound. The hole is taken from its band's edge, though by this method it first traps itself in this crystal, by 1.06 eV, which would lower the zero-phonon line by as much. In our tests in GaN, this method's emission peaks were 0.15 to 0.9 eV too low.", "Where La has a partly filled d or f shell, its levels are less sure, since r²SCAN misplaces such a shell. At a charge of −1 the extra electrons spread widely from each of the search's usual starting structures that settled in PBEsol, whose conduction band lies too low. A DX centre isn't ruled out.", "By this method an electron also traps itself in the perfect crystal, by 0.92 eV, so no more than the rest of its depth binds it to the defect.", "O₂ is taken as no richer than at 1000 K and 1 bar, and all else is at 0 K. With the Fermi level less than 3.09 eV above the valence-band top its energy is below zero, so it would form until it had pushed the Fermi level back."]}, "run_times": {"this_property": ["Our DFT code, r²SCAN single point (16 atoms, 60 k-points): 14 s on 4 vCPUs (Intel Xeon).", "Our DFT code, HSE06 single point with band energies (16 atoms, 36 k-points, bands at 6 k-points): 74 s on 16 vCPUs (AMD EPYC).", "Our DFT code, r²SCAN single point with band energies (16 atoms, 120 k-points, bands at 4 k-points): 10 s on 16 vCPUs (AMD EPYC).", "Our DFT code, r²SCAN DFPT Γ-point phonons, permittivity and Born charges with their ground state (16 atoms, 60 k-points, further k-points of its own for the field's response): 32 s on 16 vCPUs (AMD EPYC).", "pydefect, finite-size charge corrections, 17 runs: 2 to 4 s each on 4 vCPUs (AMD EPYC), summing to 46 s.", "Our DFT code, r²SCAN single point, 3 runs (80 atoms, 1 k-point): from 36 s to 41 s (charged cell) on 4 vCPUs (Intel Xeon), summing to 1.9 min.", "Our DFT code, r²SCAN single point with band energies (16 atoms, 120 k-points, bands at 15 k-points): 30 s on 4 vCPUs (Intel Xeon).", "Its runs, timed or not, include those on the perfect crystal, and any on an element, but not those behind its hull of competing phases."]}}